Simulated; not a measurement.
{"formula": "Zr2Zn2Sn", "space_group": "Cmmm", "property": "Mössbauer parameters", "of": {"nucleus": "119Sn"}, "method": {"name": "r²SCAN", "program": "dft", "known_error": "In our tests its isomer shifts missed 27 measured ones by 0.12 mm/s on average, and its splittings were typically a quarter off, and too large for tin(II)."}, "notes": ["The parameters are for atoms at rest. Velocities are for the γ ray of 23.87 keV. The splitting has the sign of eQVzz, for the excited level's tabulated quadrupole moment Q of −132 mb (Stone, IAEA, INDC(NDS)-0833, 2021).", "The isomer shift is against CaSnO₃ or SnO₂, from the density at the nucleus by a straight line that is fitted to the measured shifts of 27 sites. How well it ranks similar crystals hasn't been tested.", "Spin–orbit coupling is left out, which can move the gradients at and beside Sn. In our tests it moved some heavy elements' by next to nothing, and Bi's in Bi₂Se₃ by over half.", "Where the asymmetry is near 1, the signs and Vzz's axis say little."], "values": {"sites": {"Sn": {"isomer_shift_mm_per_s": 1.61, "quadrupole_splitting_mm_per_s": 1.19, "Vzz_1e21_V_per_m2": 12.5, "asymmetry": 1.0}}}, "structure": {"cell": {"a": 4.294, "b": 13.396, "c": 3.274}, "sites": [["Zr", "4i", 0, 0.122, 0], ["Zn", "4j", 0, 0.2965, 0.5], ["Sn", "2c", 0.5, 0, 0.5]], "relaxed_in": "r²SCAN", "starting_structure": "a calculated one from the Alexandria database"}, "ground_state": {"method": "r²SCAN", "program": "dft", "energy_above_hull_meV_per_atom": 53, "magnetic_order": "none"}, "notes_on_the_results": {"notes": ["At Sn the asymmetry is so near 1 that the quadrupole splitting and Vzz have no sign.", "By Löwdin's projections, Sn's valence shell holds 1.40 s and 3.26 p electrons, of which the p orbital along the axis of Vzz holds 0.94 electrons, and the two across it 1.16 each on average. These counts move charge from anions to cations, so they compare only between sites with like neighbours, and to about 0.03 electron. In our tests such counts followed large changes of a gradient, but not always those of about 10%. In a few test crystals an s electron was worth about +3.6 mm/s of shift, and a p electron −0.4."]}, "run_times": {"this_property": ["r²SCAN single point with electric field gradients (5 atoms, 4,160 k-points): 13 s on 16 vCPUs (AMD EPYC).", "r²SCAN single point with electric field gradients (5 atoms, 1,950 k-points): 24 s on 4 vCPUs (AMD EPYC).", "r²SCAN single point (5 atoms, 972 k-points): 16 s on 4 vCPUs (AMD EPYC).", "Together these used 6.1 vCPU-minutes."]}}